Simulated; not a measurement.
{"series": "A molecule breaks one of a surface atom's bonds (the proton's relay: none; the surface: amorphous Si₂N₂O with 1.7 NH₂, 3.4 OH and 3.4 NH per nm²; the site: 2; the bond: to *N (a back bond); the atom's end groups: F; the atom's bonds to the solid: 3)", "what_changes": "the etchant", "about": "These values are gathered from the members' own records, and the series may have further members that aren't given here. A pair of members is compared in the methods that have both. The methods disagree on it if two put it in opposite orders, each by more than any stated margin, and it's otherwise too close to tell if one is within that margin. Signs are counted likewise. A percentage is null where the mean size is within the margin. Agreement between methods doesn't show that they're right.", "quantities": [{"quantity": "the barrier from the lowest earlier minimum on the surface to the saddle, in eV", "methods_and_checks": ["Plane-wave PAW DFT on slabs in VASP 6.6.1, with no zero-point terms. A learned potential proposed the structures, r²SCAN+rVV10 converged them, and any other method is a single point on those. Where 17 saddles from the same search were set against experiments, mostly for small molecules on silicon and metals, r²SCAN+rVV10's energy from the gas was off by 0.38 eV on average (70% of their mean size), and too low in 16. Against seven measured activation energies of eliminations from silanes, halodisilanes and germanes in the gas, r²SCAN+rVV10 with zero-point terms was off by 0.18 eV on average (8%), and missed our mark on the changes between like reactions (0.28 eV off, or about 100% of their mean size). On those molecules ωB97M-V (7%) and CCSD(T) (5%) met our marks. The highest step of one atom's removal didn't predict the measured activation energies of eight whole etches of Si and SiO₂, and missed our mark. Three of those, all by halogens or their atoms, had a stage for which no path to a stable product was found, and the other five were off by 0.8 eV on average (about 80%). These checks, and any counts of repeated searches, are from calculations in our DFT code, another code. The quickest 26 of 28 steps that were searched afresh in both codes had the same sort of outcome, though in one a search found only a part of the path. Their r²SCAN+rVV10 barriers and other energies differed by a mean 0.018 eV (under 2%), and by at most 0.05 eV but for two reaction energies (0.13 and 0.28 eV), whose searches probably found different products. The other 2 weren't compared. RPBE has no dispersion term, so can put a state that dispersion binds, as it does a large adsorbed molecule, far too high. The methods' agreement is therefore also counted without it."], "members": [{"member": "HCl", "note": "Its path reached no stable product. The bond may stay as a dative one, so this is an addition across it. In its adsorbed complex a proton is shared or has passed to a base."}, {"member": "HF", "note": "Its own record lists a doubt.", "r²SCAN+rVV10": 1.47, "HSE06-D3(BJ)": 1.57, "rev-vdW-DF2": 1.46, "RPBE": 1.57}, {"member": "H₂O", "note": "Its own record lists a doubt. Its path passes a lower adduct in which the bond stays as a dative one (intermediate 1, 0.17 eV below the product in r²SCAN+rVV10), and like steps that are written as additions stop at that adduct.", "r²SCAN+rVV10": 1.45, "HSE06-D3(BJ)": 1.56, "rev-vdW-DF2": 1.43, "RPBE": 1.63}], "agreement": {"margin": 0.03, "all methods but RPBE": {"on_each_member's_sign": {"agree": 2, "disagree": 0}, "on_each_pair's_order": {"agree": 0, "disagree": 0, "too_close_to_tell": 1}}, "all methods": {"on_each_member's_sign": {"agree": 2, "disagree": 0}, "on_each_pair's_order": {"agree": 0, "disagree": 0, "too_close_to_tell": 1}}, "HSE06-D3(BJ) against r²SCAN+rVV10": {"on_each_member's_sign": {"agree": 2, "disagree": 0}, "on_each_pair's_order": {"agree": 0, "disagree": 0, "too_close_to_tell": 1}, "mean_difference": 0.105, "mean_absolute_difference_as_percent_of_the_mean_size": 7.2, "mean_absolute_difference_in_changes_between_members_as_percent_of_their_mean_size": null}, "rev-vdW-DF2 against r²SCAN+rVV10": {"on_each_member's_sign": {"agree": 2, "disagree": 0}, "on_each_pair's_order": {"agree": 0, "disagree": 0, "too_close_to_tell": 1}, "mean_difference": -0.015, "mean_absolute_difference_as_percent_of_the_mean_size": 1.0, "mean_absolute_difference_in_changes_between_members_as_percent_of_their_mean_size": null}, "RPBE against r²SCAN+rVV10": {"on_each_member's_sign": {"agree": 2, "disagree": 0}, "on_each_pair's_order": {"agree": 0, "disagree": 0, "too_close_to_tell": 1}, "mean_difference": 0.14, "mean_absolute_difference_as_percent_of_the_mean_size": 9.6, "mean_absolute_difference_in_changes_between_members_as_percent_of_their_mean_size": null}}}, {"quantity": "the largest rise on the whole way from the reactants to the products, any desorption included, in eV", "methods_and_checks": ["Plane-wave PAW DFT on slabs in VASP 6.6.1, with no zero-point terms. A learned potential proposed the structures, r²SCAN+rVV10 converged them, and any other method is a single point on those. Where 17 saddles from the same search were set against experiments, mostly for small molecules on silicon and metals, r²SCAN+rVV10's energy from the gas was off by 0.38 eV on average (70% of their mean size), and too low in 16. Against seven measured activation energies of eliminations from silanes, halodisilanes and germanes in the gas, r²SCAN+rVV10 with zero-point terms was off by 0.18 eV on average (8%), and missed our mark on the changes between like reactions (0.28 eV off, or about 100% of their mean size). On those molecules ωB97M-V (7%) and CCSD(T) (5%) met our marks. The highest step of one atom's removal didn't predict the measured activation energies of eight whole etches of Si and SiO₂, and missed our mark. Three of those, all by halogens or their atoms, had a stage for which no path to a stable product was found, and the other five were off by 0.8 eV on average (about 80%). These checks, and any counts of repeated searches, are from calculations in our DFT code, another code. The quickest 26 of 28 steps that were searched afresh in both codes had the same sort of outcome, though in one a search found only a part of the path. Their r²SCAN+rVV10 barriers and other energies differed by a mean 0.018 eV (under 2%), and by at most 0.05 eV but for two reaction energies (0.13 and 0.28 eV), whose searches probably found different products. The other 2 weren't compared. RPBE has no dispersion term, so can put a state that dispersion binds, as it does a large adsorbed molecule, far too high. The methods' agreement is therefore also counted without it."], "members": [{"member": "HCl", "note": "Its path reached no stable product. The bond may stay as a dative one, so this is an addition across it. In its adsorbed complex a proton is shared or has passed to a base."}, {"member": "HF", "note": "Its own record lists a doubt.", "r²SCAN+rVV10": 1.47, "HSE06-D3(BJ)": 1.57, "rev-vdW-DF2": 1.46, "RPBE": 1.57}, {"member": "H₂O", "note": "Its own record lists a doubt. Its path passes a lower adduct in which the bond stays as a dative one (intermediate 1, 0.17 eV below the product in r²SCAN+rVV10), and like steps that are written as additions stop at that adduct.", "r²SCAN+rVV10": 1.45, "HSE06-D3(BJ)": 1.56, "rev-vdW-DF2": 1.43, "RPBE": 1.63}], "agreement": {"margin": 0.03, "all methods but RPBE": {"on_each_member's_sign": {"agree": 2, "disagree": 0}, "on_each_pair's_order": {"agree": 0, "disagree": 0, "too_close_to_tell": 1}}, "all methods": {"on_each_member's_sign": {"agree": 2, "disagree": 0}, "on_each_pair's_order": {"agree": 0, "disagree": 0, "too_close_to_tell": 1}}, "HSE06-D3(BJ) against r²SCAN+rVV10": {"on_each_member's_sign": {"agree": 2, "disagree": 0}, "on_each_pair's_order": {"agree": 0, "disagree": 0, "too_close_to_tell": 1}, "mean_difference": 0.105, "mean_absolute_difference_as_percent_of_the_mean_size": 7.2, "mean_absolute_difference_in_changes_between_members_as_percent_of_their_mean_size": null}, "rev-vdW-DF2 against r²SCAN+rVV10": {"on_each_member's_sign": {"agree": 2, "disagree": 0}, "on_each_pair's_order": {"agree": 0, "disagree": 0, "too_close_to_tell": 1}, "mean_difference": -0.015, "mean_absolute_difference_as_percent_of_the_mean_size": 1.0, "mean_absolute_difference_in_changes_between_members_as_percent_of_their_mean_size": null}, "RPBE against r²SCAN+rVV10": {"on_each_member's_sign": {"agree": 2, "disagree": 0}, "on_each_pair's_order": {"agree": 0, "disagree": 0, "too_close_to_tell": 1}, "mean_difference": 0.14, "mean_absolute_difference_as_percent_of_the_mean_size": 9.6, "mean_absolute_difference_in_changes_between_members_as_percent_of_their_mean_size": null}}}, {"quantity": "the saddle's energy from the gas, in eV", "methods_and_checks": ["Plane-wave PAW DFT on slabs in VASP 6.6.1, with no zero-point terms. A learned potential proposed the structures, r²SCAN+rVV10 converged them, and any other method is a single point on those. Where 17 saddles from the same search were set against experiments, mostly for small molecules on silicon and metals, r²SCAN+rVV10's energy from the gas was off by 0.38 eV on average (70% of their mean size), and too low in 16. Against seven measured activation energies of eliminations from silanes, halodisilanes and germanes in the gas, r²SCAN+rVV10 with zero-point terms was off by 0.18 eV on average (8%), and missed our mark on the changes between like reactions (0.28 eV off, or about 100% of their mean size). On those molecules ωB97M-V (7%) and CCSD(T) (5%) met our marks. The highest step of one atom's removal didn't predict the measured activation energies of eight whole etches of Si and SiO₂, and missed our mark. Three of those, all by halogens or their atoms, had a stage for which no path to a stable product was found, and the other five were off by 0.8 eV on average (about 80%). These checks, and any counts of repeated searches, are from calculations in our DFT code, another code. The quickest 26 of 28 steps that were searched afresh in both codes had the same sort of outcome, though in one a search found only a part of the path. Their r²SCAN+rVV10 barriers and other energies differed by a mean 0.018 eV (under 2%), and by at most 0.05 eV but for two reaction energies (0.13 and 0.28 eV), whose searches probably found different products. The other 2 weren't compared. RPBE has no dispersion term, so can put a state that dispersion binds, as it does a large adsorbed molecule, far too high. The methods' agreement is therefore also counted without it."], "members": [{"member": "HCl", "note": "Its path reached no stable product. The bond may stay as a dative one, so this is an addition across it. In its adsorbed complex a proton is shared or has passed to a base."}, {"member": "HF", "note": "Its own record lists a doubt.", "r²SCAN+rVV10": 0.64, "HSE06-D3(BJ)": 0.81, "rev-vdW-DF2": 0.67, "RPBE": 1.09}, {"member": "H₂O", "note": "Its own record lists a doubt. Its path passes a lower adduct in which the bond stays as a dative one (intermediate 1, 0.17 eV below the product in r²SCAN+rVV10), and like steps that are written as additions stop at that adduct.", "r²SCAN+rVV10": 0.61, "HSE06-D3(BJ)": 0.74, "rev-vdW-DF2": 0.63, "RPBE": 1.19}], "agreement": {"margin": 0.03, "all methods but RPBE": {"on_each_member's_sign": {"agree": 2, "disagree": 0}, "on_each_pair's_order": {"agree": 0, "disagree": 0, "too_close_to_tell": 1}}, "all methods": {"on_each_member's_sign": {"agree": 2, "disagree": 0}, "on_each_pair's_order": {"agree": 0, "disagree": 1}}, "HSE06-D3(BJ) against r²SCAN+rVV10": {"on_each_member's_sign": {"agree": 2, "disagree": 0}, "on_each_pair's_order": {"agree": 0, "disagree": 0, "too_close_to_tell": 1}, "mean_difference": 0.15, "mean_absolute_difference_as_percent_of_the_mean_size": 24.0, "mean_absolute_difference_in_changes_between_members_as_percent_of_their_mean_size": 133.3}, "rev-vdW-DF2 against r²SCAN+rVV10": {"on_each_member's_sign": {"agree": 2, "disagree": 0}, "on_each_pair's_order": {"agree": 0, "disagree": 0, "too_close_to_tell": 1}, "mean_difference": 0.025, "mean_absolute_difference_as_percent_of_the_mean_size": 4.0, "mean_absolute_difference_in_changes_between_members_as_percent_of_their_mean_size": 33.3}, "RPBE against r²SCAN+rVV10": {"on_each_member's_sign": {"agree": 2, "disagree": 0}, "on_each_pair's_order": {"agree": 0, "disagree": 0, "too_close_to_tell": 1}, "mean_difference": 0.515, "mean_absolute_difference_as_percent_of_the_mean_size": 82.4, "mean_absolute_difference_in_changes_between_members_as_percent_of_their_mean_size": 433.3}}}, {"quantity": "the adsorption energy, in eV", "methods_and_checks": ["Plane-wave PAW DFT on slabs in VASP 6.6.1, with no zero-point terms. A learned potential proposed the structures, r²SCAN+rVV10 converged them, and any other method is a single point on those. Where 17 saddles from the same search were set against experiments, mostly for small molecules on silicon and metals, r²SCAN+rVV10's energy from the gas was off by 0.38 eV on average (70% of their mean size), and too low in 16. Against seven measured activation energies of eliminations from silanes, halodisilanes and germanes in the gas, r²SCAN+rVV10 with zero-point terms was off by 0.18 eV on average (8%), and missed our mark on the changes between like reactions (0.28 eV off, or about 100% of their mean size). On those molecules ωB97M-V (7%) and CCSD(T) (5%) met our marks. The highest step of one atom's removal didn't predict the measured activation energies of eight whole etches of Si and SiO₂, and missed our mark. Three of those, all by halogens or their atoms, had a stage for which no path to a stable product was found, and the other five were off by 0.8 eV on average (about 80%). These checks, and any counts of repeated searches, are from calculations in our DFT code, another code. The quickest 26 of 28 steps that were searched afresh in both codes had the same sort of outcome, though in one a search found only a part of the path. Their r²SCAN+rVV10 barriers and other energies differed by a mean 0.018 eV (under 2%), and by at most 0.05 eV but for two reaction energies (0.13 and 0.28 eV), whose searches probably found different products. The other 2 weren't compared. RPBE has no dispersion term, so can put a state that dispersion binds, as it does a large adsorbed molecule, far too high. The methods' agreement is therefore also counted without it."], "members": [{"member": "HCl", "note": "Its own record lists a doubt. The bond may stay as a dative one, so this is an addition across it. In its adsorbed complex a proton is shared or has passed to a base.", "r²SCAN+rVV10": -0.72, "HSE06-D3(BJ)": -0.72, "rev-vdW-DF2": -0.7, "RPBE": -0.32}, {"member": "HF", "note": "Its own record lists a doubt.", "r²SCAN+rVV10": -0.83, "HSE06-D3(BJ)": -0.76, "rev-vdW-DF2": -0.79, "RPBE": -0.48}, {"member": "H₂O", "note": "Its own record lists a doubt. Its path passes a lower adduct in which the bond stays as a dative one (intermediate 1, 0.17 eV below the product in r²SCAN+rVV10), and like steps that are written as additions stop at that adduct.", "r²SCAN+rVV10": -0.84, "HSE06-D3(BJ)": -0.82, "rev-vdW-DF2": -0.8, "RPBE": -0.44}], "agreement": {"margin": 0.03, "all methods but RPBE": {"on_each_member's_sign": {"agree": 3, "disagree": 0}, "on_each_pair's_order": {"agree": 2, "disagree": 0, "too_close_to_tell": 1}}, "all methods": {"on_each_member's_sign": {"agree": 3, "disagree": 0}, "on_each_pair's_order": {"agree": 2, "disagree": 1}}, "HSE06-D3(BJ) against r²SCAN+rVV10": {"on_each_member's_sign": {"agree": 3, "disagree": 0}, "on_each_pair's_order": {"agree": 2, "disagree": 0, "too_close_to_tell": 1}, "mean_difference": 0.03, "mean_absolute_difference_as_percent_of_the_mean_size": 3.8, "mean_absolute_difference_in_changes_between_members_as_percent_of_their_mean_size": 58.3}, "rev-vdW-DF2 against r²SCAN+rVV10": {"on_each_member's_sign": {"agree": 3, "disagree": 0}, "on_each_pair's_order": {"agree": 2, "disagree": 0, "too_close_to_tell": 1}, "mean_difference": 0.0333, "mean_absolute_difference_as_percent_of_the_mean_size": 4.2, "mean_absolute_difference_in_changes_between_members_as_percent_of_their_mean_size": 16.7}, "RPBE against r²SCAN+rVV10": {"on_each_member's_sign": {"agree": 3, "disagree": 0}, "on_each_pair's_order": {"agree": 2, "disagree": 0, "too_close_to_tell": 1}, "mean_difference": 0.383, "mean_absolute_difference_as_percent_of_the_mean_size": 48.1, "mean_absolute_difference_in_changes_between_members_as_percent_of_their_mean_size": 41.7}}}, {"quantity": "the reaction energy, in eV", "methods_and_checks": ["Plane-wave PAW DFT on slabs in VASP 6.6.1, with no zero-point terms. A learned potential proposed the structures, r²SCAN+rVV10 converged them, and any other method is a single point on those. Where 17 saddles from the same search were set against experiments, mostly for small molecules on silicon and metals, r²SCAN+rVV10's energy from the gas was off by 0.38 eV on average (70% of their mean size), and too low in 16. Against seven measured activation energies of eliminations from silanes, halodisilanes and germanes in the gas, r²SCAN+rVV10 with zero-point terms was off by 0.18 eV on average (8%), and missed our mark on the changes between like reactions (0.28 eV off, or about 100% of their mean size). On those molecules ωB97M-V (7%) and CCSD(T) (5%) met our marks. The highest step of one atom's removal didn't predict the measured activation energies of eight whole etches of Si and SiO₂, and missed our mark. Three of those, all by halogens or their atoms, had a stage for which no path to a stable product was found, and the other five were off by 0.8 eV on average (about 80%). These checks, and any counts of repeated searches, are from calculations in our DFT code, another code. The quickest 26 of 28 steps that were searched afresh in both codes had the same sort of outcome, though in one a search found only a part of the path. Their r²SCAN+rVV10 barriers and other energies differed by a mean 0.018 eV (under 2%), and by at most 0.05 eV but for two reaction energies (0.13 and 0.28 eV), whose searches probably found different products. The other 2 weren't compared. RPBE has no dispersion term, so can put a state that dispersion binds, as it does a large adsorbed molecule, far too high. The methods' agreement is therefore also counted without it."], "members": [{"member": "HCl", "note": "Its path reached no stable product. The bond may stay as a dative one, so this is an addition across it. In its adsorbed complex a proton is shared or has passed to a base."}, {"member": "HF", "note": "Its own record lists a doubt.", "r²SCAN+rVV10": -0.77, "HSE06-D3(BJ)": -0.59, "rev-vdW-DF2": -0.51, "RPBE": 0.32}, {"member": "H₂O", "note": "Its own record lists a doubt. Its path passes a lower adduct in which the bond stays as a dative one (intermediate 1, 0.17 eV below the product in r²SCAN+rVV10), and like steps that are written as additions stop at that adduct.", "r²SCAN+rVV10": -0.34, "HSE06-D3(BJ)": -0.23, "rev-vdW-DF2": -0.13, "RPBE": 0.41}], "agreement": {"margin": 0.03, "all methods but RPBE": {"on_each_member's_sign": {"agree": 2, "disagree": 0}, "on_each_pair's_order": {"agree": 1, "disagree": 0}}, "all methods": {"on_each_member's_sign": {"agree": 0, "disagree": 2}, "on_each_pair's_order": {"agree": 1, "disagree": 0}}, "HSE06-D3(BJ) against r²SCAN+rVV10": {"on_each_member's_sign": {"agree": 2, "disagree": 0}, "on_each_pair's_order": {"agree": 1, "disagree": 0}, "mean_difference": 0.145, "mean_absolute_difference_as_percent_of_the_mean_size": 26.1, "mean_absolute_difference_in_changes_between_members_as_percent_of_their_mean_size": 16.3}, "rev-vdW-DF2 against r²SCAN+rVV10": {"on_each_member's_sign": {"agree": 2, "disagree": 0}, "on_each_pair's_order": {"agree": 1, "disagree": 0}, "mean_difference": 0.235, "mean_absolute_difference_as_percent_of_the_mean_size": 42.3, "mean_absolute_difference_in_changes_between_members_as_percent_of_their_mean_size": 11.6}, "RPBE against r²SCAN+rVV10": {"on_each_member's_sign": {"agree": 0, "disagree": 2}, "on_each_pair's_order": {"agree": 1, "disagree": 0}, "mean_difference": 0.92, "mean_absolute_difference_as_percent_of_the_mean_size": 165.8, "mean_absolute_difference_in_changes_between_members_as_percent_of_their_mean_size": 79.1}}}]}